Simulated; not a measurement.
{"formula": "Mg2SeS", "space_group": "P3m1", "property": "point defect", "of": {"defect": "Se vacancy"}, "method": {"name": "r²SCAN supercell at one k-point, searched from several starting structures in PBEsol, corrected for its size, and set against HSE06's band edges", "program": "VASP 6.6.1, with our DFT code for the band edges and the permittivity, and pydefect 0.10.1 for the correction", "known_error": "Seven anion vacancies' levels were 0.6 eV from measured ones on average; formation energies were 0.5 eV off for Schottky and Frenkel pairs, nearly all in halides, and a like calculation of neutral oxygen vacancies was 0.8 eV off."}, "notes": ["Charges from +2 to −2 were calculated, in a supercell of 48 atoms whose images lie 10.6 Å apart. There, at one mean-value k-point, away from Γ, VASP relaxed 14 defect structures with PBEsol, and then, with r²SCAN, the best at each charge that the defect held. A relaxation stops, often at its first step in the second functional, once it is predicted to gain under 4 meV more in the first or 8 meV in the second, and that gain is counted. One that runs out of steps may have up to 50 meV left. The size correction (after Kumagai and Oba) uses a static permittivity of 6.4 to 7.0 by axis.", "Aligned by the mean electrostatic potential, HSE06's valence-band top lies 0.37 eV below r²SCAN's, and its conduction-band bottom 0.04 eV below r²SCAN's, whose gap is 3.52 eV with the supercell's settings. Unless it is said below, a deep level stays put while those edges move, so its depth changes by that edge's shift.", "The remaining notes are on the crystal's structure and ground state.", "The gap in r²SCAN is typically 20 to 30% too narrow, by our tests."], "caution": "Some of these results are doubtful; see the notes after them.", "values": {"host_band_gap_eV": 3.86, "stable_charges": [2, 1, 0], "transition_levels": [{"charges": "+2/+1", "above_valence_band_eV": 1.95, "below_conduction_band_eV": 1.91}, {"charges": "+1/0", "above_valence_band_eV": 2.19, "below_conduction_band_eV": 1.67}], "formation_energy_with_fermi_level_at_valence_band_top_eV": {"+2": -2.65, "+1": -0.7, "0": 1.49, "-1": 5.47, "-2": 10.1}, "formation_energy_with_fermi_level_in_mid_gap_eV": 1.21, "growth_for_these_energies": {"favours_the_defect": "most", "chemical_potentials_from_elements_at_0_K_eV": {"Se": -2.95}, "in_equilibrium_with": ["the phases into which the crystal would decompose, in its place", "elemental Mg", "solid MgSe from the Materials Project"]}, "opposite_growth": {"chemical_potentials_from_elements_at_0_K_eV": {"Se": -0.03}, "in_equilibrium_with": ["the phases into which the crystal would decompose, in its place", "solid MgSe from the Materials Project", "solid MgSe₂ from the Materials Project"], "adds_to_formation_energy_eV": 2.91}, "unpaired_electrons": {"+2": 0, "+1": 1, "0": 0}, "capture_of_a_carrier": {"charge_before": 1, "captures": "hole", "zero_phonon_line_eV": 1.95, "relaxation_energy_eV": 1.35, "mean_phonon_energy_meV": 25, "huang_rhys_factor": 54.1, "classical_barrier_to_nonradiative_capture_eV": 0.07, "emission_peak_if_radiative_eV": null, "emission_width_at_300_K_eV": null}}, "structure": {"cell": {"a": 4.123, "c": 6.64}, "sites": [["Mg", "1a", 0, 0, 0], ["Mg", "1b", "1/3", "2/3", 0.4769], ["Se", "1a", 0, 0, 0.6111], ["S", "1b", "1/3", "2/3", 0.1073]], "relaxed_in": "r²SCAN", "starting_structure": "a calculated one from the Open Quantum Materials Database"}, "ground_state": {"method": "r²SCAN", "program": "our DFT code", "energy_above_hull_meV_per_atom": 21, "magnetic_order": "none"}, "notes_on_the_results": {"notes": ["No negative state was found to be stable in the gap (though the crossing (0/−1) lies only 0.12 eV inside the conduction band).", "At a charge of +2, one Mg atom nearby moves 1.0 Å away from the site, and then has 3 S at 2.44 Å and 1 Se at 2.89 Å. At a charge of +1, with one unpaired electron and 67% of the atoms' spin on three Mg, three S and one Se, one Mg atom nearby moves 1.0 Å away from the site, and then has 3 S at 2.43 Å and 1 Se at 2.87 Å. At a charge of 0, its 4 nearest Mg (at first 2.54 to 2.58 Å away) move about 0.3 Å inwards.", "These energies put the crystal 21 meV per atom above its competing phases of other formulas, which is within the functional's error, so it is taken as level with them, which narrows the chemical potentials' range or fixes them.", "At a charge of +1 the defect can capture a hole from the valence-band top, which frees 1.95 eV. The atoms then move, by 6.0 amu^½ Å in mass-weighted distance, and give 1.35 eV to phonons, so the emission peaks at 0.60 eV. Of that relaxation, 0.19 eV is the correction for the cell's size, mostly for the ions' polarisation beyond it. The motion and its forces are only those within the cell. By the forces that set off that motion, the phonons' mean energy is 25 meV, and so the Huang–Rhys factor is 54. That makes the band 0.43 eV wide at half its height in the cold, and 0.65 eV at 300 K. The two states' parabolas cross 0.07 eV up, which is the classical barrier to capture without light. Any error in HSE06's gap passes into these energies. Stiff modes rule the phonons' mean energy, so the Huang–Rhys factor is a lower bound. By these energies so much of what the capture frees goes to phonons that it would hardly give light, so its peak and width are only for information. In our tests in GaN, this method's emission peaks were 0.15 to 0.9 eV too low.", "With the Fermi level less than 1.32 eV above the valence-band top its energy is below zero, so it would form until it had pushed the Fermi level back.", "The charge +1 is stable by only 0.12 eV, which is within this method's error, so it may not be stable at all. Only the nearest neighbours are listed, so longer bonds may be left out. HSE06 often makes so wide a gap too narrow, by a few tenths of an eV or, in the widest, by over 2 eV, so levels may lie further from one edge or both than is given, and one just inside the true gap may be missed. The edges' error also passes into the formation energies of charged states, and of those with a shallow or localised carrier."]}, "run_times": {"this_property": ["Our DFT code, r²SCAN single point (4 atoms, 144 k-points): 3 s on 4 vCPUs (AMD EPYC).", "Our DFT code, HSE06 single point with band energies (4 atoms, 75 k-points, bands at 1 k-point): 10 s on 16 vCPUs (AMD EPYC).", "Our DFT code, r²SCAN single point with band energies (4 atoms, 240 k-points, bands at 4 k-points): 6 s on 4 vCPUs (AMD EPYC).", "Our DFT code, r²SCAN DFPT Γ-point phonons, permittivity and Born charges with their ground state (4 atoms, 144 k-points, further k-points of its own for the field's response): 18 s on 4 vCPUs (AMD EPYC).", "pydefect, finite-size charge corrections, 16 runs: 2 to 3 s each on 4 vCPUs (AMD EPYC), summing to 47 s.", "Its runs, timed or not, include those on the perfect crystal, and any on an element, but not those behind its hull of competing phases."]}}